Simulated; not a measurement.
{"material": "HfSeS on WTeSe", "family": "stacked monolayers of transition-metal dichalcogenides", "design": {"first": "WTeSe", "second": "HfSeS"}, "what": "The band offsets of one monolayer on another. The barrier for an electron is the second sheet's conduction edge less the first's, and for a hole the first's valence edge less the second's. Where a sheet's two faces are of different elements, the one named last faces the other sheet. A polar sheet's free structure may be given either way up. No sheet's stability was tested. Structures are Cartesian, in Å.", "method": "Each free sheet is relaxed in r²SCAN+rVV10 within its structure type, after a rough relaxation in PBEsol. Its band edges against the vacuum are HSE06's, with r²SCAN's shift by spin–orbit coupling. A slightly strained common cell, relaxed in r²SCAN+rVV10, adds the dipole that joining makes. It stands for a twisted or incommensurate stack, on which the spacing and binding depend. The sheets' mixing of states and screening of each other are left out, as are excitons, and an alloy is one ordered cell. All is in VASP, without spin polarisation.", "check_against_measurements": {"summary": "Five measured barriers for electrons, all between dichalcogenides of Mo, W or Pt, were missed by 0.07 eV on average, and the difference between two that share a sheet by 0.13 eV, against 0.29 for predicting no change. Three are differences of excitons' energies that neglect their binding, so are probably too small (Baranowski 2017, Catanzaro 2023, Zhao 2024), one is converted from a valence offset (Li 2021, with Goryca 2019's gaps), and the only one from tunnelling spectra was missed by 0.26 eV (Zhang 2025). No polar sheet, no sheet of Zr, Hf or Pd, and no gap or binding energy was checked.", "properties": {"barrier for electrons": {"bar": "missed, with only five measured junctions and four independent changes, where it asks for six of each (their error in a change was 0.13 eV, against 0.29 for predicting none)", "least_change_taken_as_resolved": "0.3 eV"}}, "failed": {"barrier for holes": "an error in a change of 1.12 eV, against a bar of 0.35 and 1.07 for predicting no change, mostly through three doubtful measurements among nine"}}, "first": {"name": "WTeSe", "formula": "WTeSe", "structure_type": "trigonal prisms, like MoS₂", "edges_against_the_facing_vacuum_eV": {"r2SCAN": {"valence": -5.487, "conduction": -4.011}, "HSE06": {"valence": -5.675, "conduction": -3.876}, "HSE06_with_spin_orbit_shift": {"valence": -5.42, "conduction": -3.926}}, "edges_in_this_cell's_zone": ["K", "K"], "gap_eV": 1.493, "least_direct_gap_eV": 1.493, "vacuum_rise_from_far_to_facing_side_eV": 0.772, "before_relaxing": {"symbols": ["Se", "W", "Te"], "cell": [[3.3667, 0.0, 0.0], [-1.68335, 2.915648, 0.0], [0.0, 0.0, 17.626594]], "positions": [[-0.0, 1.943765, 7.0], [0.0, 0.0, 8.681272], [-0.0, 1.943765, 10.626594]]}, "relaxed": {"symbols": ["Se", "W", "Te"], "cell": [[3.420132, 0.0, 0.0], [-1.710066, 2.961921, 0.0], [0.0, 0.0, 17.471381]], "positions": [[-0.0, 1.974614, 7.0], [-0.0, 0.0, 8.614194], [-0.0, 1.974614, 10.471381]]}}, "second": {"name": "HfSeS", "formula": "HfSeS", "structure_type": "octahedra, like CdI₂", "edges_against_the_facing_vacuum_eV": {"r2SCAN": {"valence": -6.076, "conduction": -4.917}, "HSE06": {"valence": -6.325, "conduction": -4.769}, "HSE06_with_spin_orbit_shift": {"valence": -6.178, "conduction": -4.767}}, "edges_in_this_cell's_zone": ["Γ", "M"], "gap_eV": 1.411, "least_direct_gap_eV": 2.289, "vacuum_rise_from_far_to_facing_side_eV": -0.069, "before_relaxing": {"symbols": ["S", "Hf", "Se"], "cell": [[3.6465, 0.0, 0.0], [-1.82325, 3.157962, 0.0], [0.0, 0.0, 17.129279]], "positions": [[-0.0, 2.105308, 7.0], [0.0, 0.0, 8.438812], [1.82325, 1.052654, 10.129279]]}, "relaxed": {"symbols": ["S", "Hf", "Se"], "cell": [[3.689182, 0.0, 0.0], [-1.844591, 3.194925, 0.0], [0.0, 0.0, 16.992775]], "positions": [[-0.0, 2.12995, 7.0], [-0.0, 0.0, 8.385896], [1.844591, 1.064975, 9.992775]]}}, "alignment": "type II, with electrons in HfSeS and holes in WTeSe, 0.70 eV apart", "barriers_from_first_into_second_eV": {"electron": -0.794, "hole": 0.712}, "stack": {"principal_strains": [[-0.0051, -0.0051], [0.0051, 0.0051]], "spacing_A": 3.437, "rigid_binding_meV_per_A2": 15.52, "rise_of_second_sheet_by_the_dipole_eV": 0.046, "before_relaxing": {"symbols": ["Se", "W", "Te", "Se", "W", "Te", "Se", "W", "Te", "Se", "W", "Te", "Se", "W", "Te", "Se", "W", "Te", "Se", "W", "Te", "Se", "W", "Te", "Se", "W", "Te", "Se", "W", "Te", "Se", "W", "Te", "Se", "W", "Te", "Se", "W", "Te", "Se", "W", "Te", "Se", "W", "Te", "Se", "W", "Te", "Se", "W", "Te", "Se", "W", "Te", "Se", "W", "Te", "S", "Hf", "Se", "S", "Hf", "Se", "S", "Hf", "Se", "S", "Hf", "Se", "S", "Hf", "Se", "S", "Hf", "Se", "S", "Hf", "Se", "S", "Hf", "Se", "S", "Hf", "Se", "S", "Hf", "Se", "S", "Hf", "Se", "S", "Hf", "Se", "S", "Hf", "Se", "S", "Hf", "Se", "S", "Hf", "Se", "S", "Hf", "Se"], "cell": [[14.832561, 0.0, 0.0], [-7.41628, 12.845375, 0.0], [0.0, 0.0, 23.803156]], "positions": [[9.758264, 1.126787, 10.471381], [11.709916, 1.352145, 8.857187], [9.758264, 1.126787, 7.0], [9.367933, 4.507149, 10.471381], [11.319586, 4.732507, 8.857187], [9.367933, 4.507149, 7.0], [6.635619, 2.478932, 10.471381], [8.587272, 2.704289, 8.857187], [6.635619, 2.478932, 7.0], [3.903305, 0.450715, 10.471381], [5.854958, 0.676072, 8.857187], [3.903305, 0.450715, 7.0], [6.245289, 5.859294, 10.471381], [8.196942, 6.084651, 8.857187], [6.245289, 5.859294, 7.0], [3.512975, 3.831077, 10.471381], [5.464628, 4.056434, 8.857187], [3.512975, 3.831077, 7.0], [0.780661, 1.80286, 10.471381], [2.732314, 2.028217, 8.857187], [0.780661, 1.80286, 7.0], [5.464628, 12.620018, 10.471381], [0.0, 0.0, 8.857187], [5.464628, 12.620018, 7.0], [5.854959, 9.239656, 10.471381], [7.806611, 9.465013, 8.857187], [5.854959, 9.239656, 7.0], [3.122645, 7.211439, 10.471381], [5.074297, 7.436796, 8.857187], [3.122645, 7.211439, 7.0], [0.390331, 5.183222, 10.471381], [2.341983, 5.408579, 8.857187], [0.390331, 5.183222, 7.0], [12.490578, 3.155004, 10.471381], [-0.39033, 3.380362, 8.857187], [12.490578, 3.155004, 7.0], [2.732314, 10.591801, 10.471381], [4.683967, 10.817158, 8.857187], [2.732314, 10.591801, 7.0], [0.0, 8.563583, 10.471381], [1.951653, 8.788941, 8.857187], [0.0, 8.563583, 7.0], [-2.732314, 6.535366, 10.471381], [-0.780661, 6.760724, 8.857187], [-2.732314, 6.535366, 7.0], [-0.39033, 11.943945, 10.471381], [1.561323, 12.169303, 8.857187], [-0.39033, 11.943945, 7.0], [-3.122644, 9.915728, 10.471381], [-1.170991, 10.141086, 8.857187], [-3.122644, 9.915728, 7.0], [8.977603, 7.887511, 10.471381], [-3.903305, 8.112868, 8.857187], [8.977603, 7.887511, 7.0], [-6.245288, 11.267873, 10.471381], [-4.293636, 11.49323, 8.857187], [-6.245288, 11.267873, 7.0], [-3.39814, 8.733583, 13.810381], [-5.25221, 9.804031, 15.196277], [9.580351, 7.663135, 16.803156], [0.31, 8.733583, 13.810381], [-1.54407, 9.804031, 15.196277], [-1.54407, 7.663135, 16.803156], [4.01814, 8.733583, 13.810381], [2.16407, 9.804031, 15.196277], [2.16407, 7.663135, 16.803156], [7.726281, 8.733583, 13.810381], [5.872211, 9.804031, 15.196277], [5.872211, 7.663135, 16.803156], [-1.54407, 5.52224, 13.810381], [-3.39814, 6.592688, 15.196277], [11.434421, 4.451792, 16.803156], [2.16407, 5.52224, 13.810381], [0.31, 6.592688, 15.196277], [0.31, 4.451792, 16.803156], [5.87221, 5.52224, 13.810381], [4.01814, 6.592688, 15.196277], [4.01814, 4.451792, 16.803156], [9.580351, 5.52224, 13.810381], [7.726281, 6.592688, 15.196277], [7.726281, 4.451792, 16.803156], [0.31, 2.310896, 13.810381], [-1.54407, 3.381344, 15.196277], [13.288491, 1.240448, 16.803156], [4.01814, 2.310896, 13.810381], [2.16407, 3.381344, 15.196277], [2.16407, 1.240448, 16.803156], [7.72628, 2.310896, 13.810381], [5.87221, 3.381344, 15.196277], [5.87221, 1.240448, 16.803156], [11.434421, 2.310896, 13.810381], [9.580351, 3.381344, 15.196277], [9.58035, 1.240448, 16.803156], [-5.25221, 11.944927, 13.810381], [0.31, 0.17, 15.196277], [7.726281, 10.874479, 16.803156], [-1.54407, 11.944927, 13.810381], [4.01814, 0.17, 15.196277], [-3.39814, 10.874479, 16.803156], [2.164071, 11.944927, 13.810381], [7.72628, 0.17, 15.196277], [0.31, 10.874479, 16.803156], [5.872211, 11.944927, 13.810381], [11.434421, 0.17, 15.196277], [4.018141, 10.874479, 16.803156]]}, "relaxed": {"symbols": ["Se", "W", "Te", "Se", "W", "Te", "Se", "W", "Te", "Se", "W", "Te", "Se", "W", "Te", "Se", "W", "Te", "Se", "W", "Te", "Se", "W", "Te", "Se", "W", "Te", "Se", "W", "Te", "Se", "W", "Te", "Se", "W", "Te", "Se", "W", "Te", "Se", "W", "Te", "Se", "W", "Te", "Se", "W", "Te", "Se", "W", "Te", "Se", "W", "Te", "Se", "W", "Te", "S", "Hf", "Se", "S", "Hf", "Se", "S", "Hf", "Se", "S", "Hf", "Se", "S", "Hf", "Se", "S", "Hf", "Se", "S", "Hf", "Se", "S", "Hf", "Se", "S", "Hf", "Se", "S", "Hf", "Se", "S", "Hf", "Se", "S", "Hf", "Se", "S", "Hf", "Se", "S", "Hf", "Se", "S", "Hf", "Se", "S", "Hf", "Se"], "cell": [[14.832561, 0.0, 0.0], [-7.41628, 12.845375, 0.0], [0.0, 0.0, 23.902155]], "positions": [[9.75786, 1.126605, 10.490927], [11.709232, 1.353306, 8.865444], [9.758267, 1.126617, 7.00129], [9.367041, 4.503799, 10.48459], [11.319732, 4.732415, 8.866138], [9.368125, 4.50686, 7.000555], [6.633366, 2.479105, 10.485289], [8.586527, 2.703024, 8.865432], [6.635447, 2.478862, 7.0006], [3.902922, 0.449857, 10.489634], [5.854658, 0.675627, 8.866047], [3.903385, 0.450741, 7.000792], [6.247134, 5.860827, 10.479649], [8.198569, 6.084514, 8.864891], [6.245583, 5.859366, 7.000197], [3.512411, 3.833367, 10.48925], [5.464068, 4.056829, 8.864997], [3.513141, 3.831139, 7.001253], [0.7829, 1.800802, 10.481653], [2.733706, 2.028373, 8.865703], [0.78097, 1.802386, 7.000441], [5.462907, 12.622814, 10.482491], [-0.000183, -0.000714, 8.865583], [5.464938, 12.62022, 7.000503], [5.856259, 9.240319, 10.489411], [7.806743, 9.463925, 8.865847], [5.855143, 9.239574, 7.000771], [3.12206, 7.209944, 10.489282], [5.074104, 7.437683, 8.865734], [3.122704, 7.211477, 7.000891], [0.390749, 5.182052, 10.489542], [2.341537, 5.408595, 8.866034], [0.39021, 5.182701, 7.000901], [12.492761, 3.1556, 10.487191], [-0.38995, 3.380082, 8.865417], [12.490651, 3.154906, 7.000623], [2.733042, 10.590536, 10.4878], [4.684444, 10.816682, 8.865864], [2.732954, 10.591654, 7.000871], [-0.001529, 8.562394, 10.478823], [1.952408, 8.788541, 8.865365], [7.2e-05, 8.563483, 7.0], [-2.734221, 6.536825, 10.488495], [-0.7815, 6.759135, 8.86542], [-2.732106, 6.535277, 7.000903], [-0.386185, 11.944004, 10.485747], [1.562862, 12.168922, 8.865771], [-0.390182, 11.943715, 7.000648], [-3.122721, 9.918603, 10.486317], [-1.171115, 10.14203, 8.864818], [-3.122706, 9.916098, 7.000695], [8.980112, 7.886896, 10.489088], [-3.902742, 8.113711, 8.86581], [8.97794, 7.88727, 7.001206], [-6.247636, 11.265544, 10.486813], [-4.294218, 11.494002, 8.865833], [-6.245578, 11.267811, 7.000745], [-3.399463, 8.731851, 13.92236], [-5.252121, 9.803775, 15.300262], [9.579944, 7.663407, 16.901899], [0.310863, 8.734967, 13.930303], [-1.54388, 9.804232, 15.300112], [-1.544599, 7.662725, 16.901253], [4.017382, 8.734583, 13.920305], [2.163951, 9.803545, 15.300165], [2.164665, 7.66228, 16.901567], [7.725603, 8.734998, 13.920703], [5.872456, 9.804398, 15.30028], [5.872353, 7.663544, 16.901249], [-1.543189, 5.521822, 13.920751], [-3.398668, 6.592978, 15.300274], [11.434516, 4.451417, 16.901236], [2.164216, 5.522418, 13.919156], [0.31019, 6.592593, 15.300216], [0.310307, 4.452413, 16.901792], [5.869506, 5.520579, 13.929362], [4.01829, 6.59227, 15.300221], [4.017196, 4.451314, 16.901776], [9.579881, 5.526022, 13.92428], [7.726826, 6.592776, 15.300148], [7.726599, 4.451426, 16.901124], [0.307265, 2.313594, 13.927542], [-1.543252, 3.381557, 15.300222], [13.288025, 1.240286, 16.901222], [4.018217, 2.31135, 13.920693], [2.163943, 3.381594, 15.300239], [2.164133, 1.240252, 16.901306], [7.7291, 2.311124, 13.923335], [5.871755, 3.381796, 15.300147], [5.872208, 1.240562, 16.901312], [11.432231, 2.309564, 13.92171], [9.580378, 3.380403, 15.300221], [9.580434, 1.240044, 16.902155], [-5.251051, 11.946537, 13.922636], [0.309966, 0.169639, 15.300091], [7.72679, 10.874086, 16.90164], [-1.547005, 11.944958, 13.923315], [4.018251, 0.169628, 15.300319], [-3.398276, 10.873876, 16.901607], [2.162638, 11.947319, 13.920737], [7.727024, 0.170346, 15.300261], [0.310099, 10.875117, 16.901327], [5.873623, 11.943303, 13.926532], [11.433918, 0.170284, 15.300256], [4.01745, 10.874259, 16.901387]]}}, "run_times": ["r²SCAN+rVV10 relaxation of a free sheet in VASP, on 9×9 k-points, 2 runs (3 atoms): 325 to 1,118 s each on 16 vCPUs (AMD EPYC, Intel Xeon).", "r²SCAN and HSE06 bands of a free sheet in VASP, on 18×18 k-points (3 atoms): 241 s on 16 vCPUs (Intel Xeon).", "r²SCAN bands of a free sheet with spin–orbit coupling in VASP, on 36×36 k-points (3 atoms): 333 s on 16 vCPUs (AMD EPYC).", "r²SCAN and HSE06 bands of a free sheet in VASP, on 12×12 k-points (3 atoms): 145 s on 16 vCPUs (Intel Xeon).", "r²SCAN bands of a free sheet with spin–orbit coupling in VASP, on 24×24 k-points (3 atoms): 318 s on 16 vCPUs (Intel Xeon).", "r²SCAN+rVV10 search for the stack's spacing in VASP, on 2×2 k-points (105 atoms): 3,171 s on 60 vCPUs (Intel Xeon).", "r²SCAN+rVV10 relaxation of the stack in VASP, on 2×2 k-points (105 atoms): 9,121 s on 60 vCPUs (AMD EPYC).", "r²SCAN+rVV10 energy and dipole of the stack in VASP, on 2×2 k-points (105 atoms): 926 s on 60 vCPUs (Intel Xeon).", "r²SCAN+rVV10 energy and dipole of the stack's lower sheet in VASP, on 2×2 k-points (57 atoms): 854 s on 60 vCPUs (Intel Xeon).", "r²SCAN+rVV10 energy and dipole of the stack's upper sheet in VASP, on 2×2 k-points (48 atoms): 1,346 s on 60 vCPUs (AMD EPYC)."]}